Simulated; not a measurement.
{"material": "amorphous SiO₂/largely crystalline HfO₂ with an oxide layer of 75% P and 25% Y", "family": "dipole layers between amorphous silica and largely crystalline hafnia", "design": {"dopant": "P", "codopant": "Y", "share": 25}, "added_cations_1e14_per_cm2": {"P": 5.44, "Y": 1.81}, "method": "Learned potentials made this structure. NEP89 quenched the two films, and PET-MAD relaxed them, and then, with every mass set to 25 u, melted the middle of the stack at 5000 K, held it at 3200 K for 4.5 ps, cooled it to 1400 K in 9 ps and then to 100 K, and relaxed it. r²SCAN at 500 eV (PAW, Γ point, dipole correction) then relaxed it for up to 12 steps, towards 0.12 eV/Å. Atoms tagged 0 stayed where the potentials put them, and those tagged 2 moved as one body. The undoped stacks' and crystalline oxides' values were calculated beforehand in the DFT code, with the same PAW files. A threshold shift is the vacuum step of a blank, which is the same stack with a layer of HfO₂, less this stack's. Each film's order is measured by the strongest Bragg peak of its outermost 12 cations, which is 1 in a perfect crystal. With only that many atoms, even a glass has a sizeable peak by chance. They are mostly atoms that are held during the melt, so either film can be less ordered nearer the layer. A cell counts only if a chain of bonds to oxygen joins the silica to the hafnia. By our own rule, a bond is within 1.25 times the sum of two covalent radii, or 3.1 Å for Ag, Cd, Hg, Tl, Pb, Bi and Po. This test wasn't applied to the blank's cells, or to those of the check against measurements. In trials with P alone, no chain of bonds joined the silica to the hafnia in 3 of 16 cells. The shift of such a cell is that of two separate faces with the oxide between them, and not of a bonded gate stack.", "check_against_measurements": "This method missed its check: for six elements, differences between mean shifts were 0.32 V off, where 0.25 was allowed and predicting no change gives 0.44. That supports a large change's direction, and not its size. The other quantities are unchecked. No measured shift was compared for P. Measured with Y alone, in other stacks: −0.14 V for 0.1 nm of its oxide, and −0.22 V for 0.7 nm (Zheng et al., IEEE Transactions on Electron Devices, 2022).", "limits": "There is no silicon channel, gate metal or fixed charge, and the layer was put at the interface by hand. The potentials have no explicit long-range electrostatics. PET-MAD's energies favour large dipoles more than r²SCAN's do, so it probably exaggerates differences between layers. The slab's free faces can set its gap. The melt's height is fixed by an assumed volume for each oxide, which the added thickness mostly repeats.", "zero_of_the_shifts": "The blank only adds HfO₂ to HfO₂, which should shift nothing, yet its vacuum step lies 0.26 ± 0.05 V from that of the stack with no layer, for an unknown cause. So the zero of these shifts is unsure by about that much, and those from the blank were mostly more negative than the measured ones.", "threshold_shift_of_all_cells_V": {"mean": -0.42, "standard_error": 0.111, "cells": 114, "mean_from_the_stack_with_no_layer": -0.139}, "left_out_of_the_mean_because": "the gap was under 0.2 eV", "r2SCAN": {"vacuum_step_hafnia_less_silica_eV": -1.295, "slab_gap_eV": 0.02, "highest_filled_state_shares": {"Si": 0.03, "O": 0.59, "Hf": 0.0, "P": 0.38, "Y": 0.0}, "lowest_empty_state_shares": {"Si": 0.0, "O": 0.95, "Hf": 0.03, "P": 0.01, "Y": 0.0}, "threshold_shift_V": -0.213, "largest_force_left_eV_per_angstrom": 0.109, "dopants": {"P": {"effective_coordination_number": 3.81, "oxygen_bond_angstrom": 1.551, "share_of_its_oxygens_on_Si": 0.3, "share_of_its_oxygens_on_Hf": 0.52}, "Y": {"effective_coordination_number": 5.72, "oxygen_bond_angstrom": 2.296, "share_of_its_oxygens_on_Si": 0.08, "share_of_its_oxygens_on_Hf": 0.69}}, "strongest_Bragg_peak_of_the_outermost": {"Hf": 1.0, "Si": 0.7}, "fewest_bonds_to_cut_to_part_the_films": 6, "Si_O_Si_bridges": 44, "oxygens_on_one_Si": 8, "O_O_bonds": 0}, "structure_from_the_learned_potentials": {"cell_angstrom": [10.5, 10.5, 30.0], "elements": "Si O O O O O O Si O Si O O Si O Si Si O O O O O O O Si O Si Si Si O Si O O Si O Si O O O Si Si O O O O O O Si Si O O O O O O Si Si O O O O O Si Si O O O O Si O Si O Si O Hf Hf O Hf Hf Hf O O Hf Hf O O Hf Hf O Hf O O O O O O O Hf O Hf Hf O O O Hf O O O O O O Hf O O Hf O O O Hf O O O Hf O O O Hf O Hf O O O O O O O Hf Hf O Hf Hf O O O O O P O O O Y P O O O O P P P Y O O O O O O O O P O O", "tags": "00010101010100010110011010101001110000010110100111100011001011001011111012222121222122121121212221111221221122111111122222211221112121211221211111111111111111111111111111", "positions_angstrom": [[4.192, 7.309, 6.201], [10.113, 2.678, 6.877], [5.676, 0.878, 5.079], [5.08, 4.58, 11.978], [7.445, 2.252, 6.585], [5.94, 7.1, 12.185], [2.158, 2.069, 6.356], [6.203, 8.513, 11.418], [2.629, 6.923, 5.974], [1.978, 2.822, 12.446], [1.363, 6.406, 8.302], [3.524, 6.831, 12.298], [7.486, 5.762, 8.536], [6.693, 7.176, 8.422], [5.198, 10.013, 5.898], [8.666, 0.252, 9.775], [8.448, 8.192, 6.335], [7.652, 5.108, 9.986], [9.965, 7.416, 9.98], [10.499, 6.681, 5.934], [5.989, 3.708, 5.211], [3.918, 2.996, 10.138], [1.66, 6.29, 10.765], [3.377, 1.341, 7.151], [1.621, 8.754, 11.67], [1.363, 6.176, 6.674], [0.206, 9.559, 11.869], [5.959, 2.256, 5.961], [6.024, 9.796, 12.339], [1.162, 3.162, 7.037], [6.44, 9.789, 6.919], [10.122, 4.867, 14.546], [0.513, 6.216, 9.665], [10.101, 10.353, 10.564], [8.837, 1.728, 7.182], [5.156, 6.067, 5.842], [8.263, 9.516, 8.738], [6.666, 4.734, 7.581], [5.213, 7.354, 9.039], [1.014, 5.204, 13.918], [4.788, 8.552, 5.295], [7.645, 2.791, 15.088], [4.743, 6.114, 9.964], [4.737, 2.256, 7.061], [7.607, 0.524, 10.908], [1.644, 3.34, 8.593], [6.424, 5.077, 5.987], [6.746, 0.79, 12.347], [10.237, 1.185, 15.287], [3.549, 2.635, 12.681], [1.418, 4.316, 12.586], [8.926, 6.031, 7.852], [8.643, 1.626, 8.789], [3.774, 10.405, 6.567], [4.688, 3.053, 11.61], [9.014, 7.463, 11.314], [4.245, 7.67, 7.799], [7.83, 5.786, 5.487], [5.261, 8.612, 10.077], [1.404, 4.589, 6.351], [9.661, 8.447, 12.404], [1.988, 7.2, 12.05], [8.938, 6.659, 6.342], [8.978, 0.225, 6.57], [1.309, 2.132, 13.74], [2.813, 1.052, 8.649], [1.197, 6.732, 13.381], [2.503, 2.375, 9.614], [1.62, 2.167, 10.98], [4.802, 6.112, 11.621], [7.684, 8.191, 10.86], [8.029, 9.513, 7.127], [0.265, 9.414, 16.86], [9.479, 1.553, 24.494], [4.231, 9.386, 23.393], [0.732, 7.947, 24.918], [5.98, 1.551, 24.495], [2.061, 10.122, 17.177], [9.479, 6.802, 24.493], [8.879, 10.027, 18.884], [2.481, 8.27, 23.101], [7.728, 9.389, 23.396], [2.48, 6.799, 24.49], [4.255, 4.373, 21.378], [0.726, 5.506, 24.86], [0.73, 4.136, 23.392], [0.574, 2.934, 18.746], [7.725, 5.509, 24.866], [4.35, 3.038, 18.72], [0.62, 9.568, 21.185], [7.731, 2.701, 24.92], [0.765, 4.338, 21.357], [5.98, 3.022, 23.105], [4.67, 1.875, 20.366], [7.731, 7.95, 24.921], [4.229, 7.947, 24.919], [7.728, 4.139, 23.394], [4.252, 5.144, 18.971], [7.485, 8.438, 19.255], [5.711, 0.397, 20.833], [2.564, 6.072, 17.165], [2.48, 3.019, 23.099], [4.228, 2.698, 24.919], [4.106, 6.993, 18.273], [7.725, 0.26, 24.869], [9.468, 0.3, 22.909], [8.374, 6.997, 20.199], [7.478, 5.408, 17.704], [0.732, 2.698, 24.918], [2.475, 0.295, 22.908], [2.558, 5.146, 20.711], [7.616, 9.49, 21.188], [5.787, 7.431, 19.393], [8.102, 3.061, 19.588], [9.719, 4.462, 19.215], [3.529, 6.94, 20.459], [2.633, 8.636, 18.603], [0.73, 9.386, 23.392], [9.478, 8.274, 23.105], [5.975, 0.298, 22.909], [0.726, 0.256, 24.862], [4.23, 4.136, 23.392], [2.476, 5.545, 22.907], [9.026, 2.425, 17.764], [7.552, 1.432, 20.612], [5.98, 6.799, 24.494], [5.974, 5.548, 22.907], [9.784, 5.715, 20.782], [10.051, 1.959, 20.218], [2.359, 3.465, 19.448], [4.23, 0.256, 24.864], [1.015, 6.807, 20.58], [5.981, 8.272, 23.105], [5.74, 10.122, 18.852], [9.467, 5.549, 22.908], [9.466, 0.402, 17.078], [9.367, 0.197, 20.76], [9.479, 3.023, 23.105], [2.48, 1.55, 24.492], [2.36, 8.54, 20.591], [4.229, 5.505, 24.863], [4.123, 9.527, 21.26], [7.94, 4.386, 21.202], [3.427, 0.831, 18.387], [4.311, 9.806, 16.756], [0.882, 0.812, 14.398], [5.472, 6.751, 16.792], [7.821, 0.399, 15.815], [10.162, 4.828, 9.915], [6.005, 5.485, 20.503], [2.287, 4.684, 16.56], [5.452, 1.66, 17.43], [8.962, 5.933, 11.881], [3.351, 3.649, 16.89], [7.641, 7.883, 17.32], [8.909, 4.596, 10.948], [7.021, 6.55, 16.762], [7.401, 1.355, 14.672], [8.778, 4.319, 16.083], [6.017, 1.089, 14.054], [0.446, 10.477, 13.184], [5.933, 2.08, 11.695], [8.161, 1.028, 13.294], [7.565, 6.156, 15.406], [2.225, 4.874, 15.014], [2.04, 0.178, 15.15], [0.889, 4.165, 17.027], [4.799, 0.323, 17.777], [6.261, 3.615, 19.211], [0.882, 1.149, 17.84]]}, "structure_after_r2SCAN": {"cell_angstrom": [10.5, 10.5, 30.0], "elements": "Si O O O O O O Si O Si O O Si O Si Si O O O O O O O Si O Si Si Si O Si O O Si O Si O O O Si Si O O O O O O Si Si O O O O O O Si Si O O O O O Si Si O O O O Si O Si O Si O Hf Hf O Hf Hf Hf O O Hf Hf O O Hf Hf O Hf O O O O O O O Hf O Hf Hf O O O Hf O O O O O O Hf O O Hf O O O Hf O O O Hf O O O Hf O Hf O O O O O O O Hf Hf O Hf Hf O O O O O P O O O Y P O O O O P P P Y O O O O O O O O P O O", "tags": "00010101010100010110011010101001110000010110100111100011001011001011111012222121222122121121212221111221221122111111122222211221112121211221211111111111111111111111111111", "positions_angstrom": [[4.192, 7.309, 6.201], [10.113, 2.678, 6.877], [5.676, 0.878, 5.079], [5.058, 4.604, 11.988], [7.445, 2.252, 6.585], [5.918, 7.118, 12.17], [2.158, 2.069, 6.356], [6.177, 8.526, 11.401], [2.629, 6.923, 5.974], [1.893, 2.838, 12.419], [1.363, 6.406, 8.302], [3.492, 6.848, 12.331], [7.486, 5.762, 8.536], [6.693, 7.176, 8.422], [5.198, 10.013, 5.898], [8.656, 0.261, 9.751], [8.448, 8.192, 6.335], [7.658, 5.083, 9.992], [9.955, 7.435, 9.963], [10.499, 6.681, 5.934], [5.989, 3.708, 5.211], [3.868, 3.034, 10.136], [1.661, 6.337, 10.762], [3.377, 1.341, 7.151], [1.626, 8.804, 11.695], [1.363, 6.176, 6.674], [0.202, 9.604, 11.838], [5.959, 2.256, 5.961], [5.972, 9.819, 12.309], [1.162, 3.162, 7.037], [6.44, 9.789, 6.919], [9.912, 4.876, 14.407], [0.526, 6.252, 9.657], [10.093, 10.367, 10.527], [8.837, 1.728, 7.182], [5.156, 6.067, 5.842], [8.263, 9.516, 8.738], [6.666, 4.734, 7.581], [5.213, 7.354, 9.039], [0.82, 5.21, 13.801], [4.788, 8.552, 5.295], [7.44, 2.785, 15.067], [4.726, 6.128, 9.976], [4.737, 2.256, 7.061], [7.578, 0.535, 10.873], [1.644, 3.34, 8.593], [6.424, 5.077, 5.987], [6.676, 0.807, 12.248], [10.068, 1.226, 15.228], [3.468, 2.729, 12.678], [1.251, 4.31, 12.492], [8.926, 6.031, 7.852], [8.643, 1.626, 8.789], [3.774, 10.405, 6.567], [4.617, 3.098, 11.601], [9.011, 7.522, 11.291], [4.245, 7.67, 7.799], [7.83, 5.786, 5.487], [5.251, 8.625, 10.062], [1.404, 4.589, 6.351], [9.664, 8.487, 12.383], [1.965, 7.238, 12.059], [8.938, 6.659, 6.342], [8.978, 0.225, 6.57], [1.253, 2.19, 13.762], [2.813, 1.052, 8.649], [1.089, 6.743, 13.328], [2.48, 2.363, 9.607], [1.593, 2.121, 10.973], [4.765, 6.134, 11.628], [7.666, 8.219, 10.865], [8.029, 9.513, 7.127], [0.029, 9.392, 16.779], [9.118, 1.53, 24.378], [3.87, 9.364, 23.277], [0.372, 7.924, 24.801], [5.619, 1.528, 24.378], [1.809, 10.107, 17.124], [9.118, 6.78, 24.377], [8.583, 9.994, 18.774], [2.12, 8.247, 22.984], [7.368, 9.366, 23.28], [2.12, 6.776, 24.374], [3.908, 4.365, 21.254], [0.366, 5.484, 24.743], [0.369, 4.113, 23.275], [0.281, 2.92, 18.703], [7.364, 5.486, 24.75], [4.037, 3.04, 18.541], [0.27, 9.552, 21.06], [7.37, 2.678, 24.804], [0.409, 4.294, 21.215], [5.62, 2.999, 22.989], [4.464, 1.928, 20.211], [7.37, 7.928, 24.804], [3.869, 7.925, 24.803], [7.368, 4.116, 23.278], [4.016, 5.13, 18.822], [7.166, 8.428, 19.146], [5.435, 0.366, 20.738], [2.226, 6.016, 17.12], [2.119, 2.996, 22.983], [3.867, 2.675, 24.802], [3.776, 6.984, 18.177], [7.364, 0.237, 24.753], [9.107, 0.277, 22.793], [8.004, 6.97, 20.107], [7.186, 5.27, 17.644], [0.372, 2.675, 24.802], [2.115, 0.272, 22.792], [2.203, 5.127, 20.634], [7.246, 9.484, 21.054], [5.456, 7.437, 19.268], [7.819, 3.047, 19.486], [9.403, 4.461, 19.101], [3.193, 6.905, 20.31], [2.311, 8.608, 18.532], [0.37, 9.363, 23.276], [9.118, 8.251, 22.989], [5.614, 0.276, 22.792], [0.366, 0.234, 24.745], [3.869, 4.114, 23.276], [2.116, 5.522, 22.791], [8.783, 2.419, 17.674], [7.239, 1.434, 20.514], [5.62, 6.777, 24.377], [5.613, 5.525, 22.791], [9.434, 5.71, 20.691], [9.719, 1.943, 20.126], [2.088, 3.468, 19.328], [3.87, 0.234, 24.748], [0.661, 6.801, 20.501], [5.62, 8.25, 22.989], [5.509, 10.131, 18.755], [9.107, 5.526, 22.792], [9.252, 0.386, 17.008], [9.032, 0.184, 20.661], [9.119, 3.001, 22.989], [2.119, 1.527, 24.375], [1.988, 8.505, 20.503], [3.869, 5.483, 24.747], [3.782, 9.548, 21.127], [7.594, 4.368, 21.065], [3.192, 0.82, 18.329], [4.046, 9.732, 16.727], [0.749, 0.874, 14.366], [5.185, 6.594, 16.699], [7.609, 0.374, 15.76], [10.164, 4.853, 9.932], [5.664, 5.506, 20.441], [1.974, 4.648, 16.466], [5.171, 1.626, 17.267], [8.951, 5.975, 11.859], [3.034, 3.601, 16.772], [7.336, 7.755, 17.243], [8.917, 4.675, 10.924], [6.722, 6.431, 16.699], [7.194, 1.352, 14.642], [8.684, 4.248, 16.014], [5.809, 1.104, 14.049], [0.353, 10.581, 13.114], [5.846, 2.094, 11.668], [7.99, 1.056, 13.29], [7.342, 6.034, 15.378], [1.984, 4.868, 14.936], [1.866, 0.189, 15.136], [0.574, 4.109, 16.91], [4.546, 0.303, 17.685], [5.946, 3.605, 19.062], [0.632, 1.131, 17.803]]}, "notes_on_the_results": {"note": "This is one small cell. Its step scatters from cell to cell by 0.6 to 1.2 V, depending on the layer, so only the mean of many is a prediction. A state's shares are as the DFT code divides it among the atoms, and another division would give other shares. In 26 of the 114 cells in the mean, cutting 3 bonds or fewer would part the two films. The other 88 have a mean shift of −0.44 ± 0.13 V."}, "run_times": ["melt and quench of 2 cells with the learned potential PET-MAD, 64 runs (170 atoms): 2,610 to 5,539 s each on 4 vCPUs (AMD EPYC, Intel Xeon).", "r²SCAN relaxation, 128 runs (170 atoms): 126 to 662 s each on 16 vCPUs (AMD EPYC, Intel Xeon).", "HSE06 single point, 3 runs (170 atoms): 481 to 887 s each on 16 vCPUs (AMD EPYC, Intel Xeon)."]}